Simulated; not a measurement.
{"formula": "MnSnS4", "space_group": "P2/m", "property": "band gap and magnetic moments under pressure", "method": {"name": "r²SCAN+rVV10, from cells of slightly less and more volume with the shape and atoms relaxed, at 0 K", "program": "dft", "known_error": "In our tests of r²SCAN on nine mostly stiff crystals without moments, the gap's dE/d ln V was on average 1.0 eV from the measured one and its dE/dP 7 meV per GPa, though a soft crystal's error per GPa can be many times that, and those tests say nothing of a magnet's slopes."}, "notes": ["Its molecules, chains or layers are only weakly bound to one another, so the modulus, and any slope per GPa, is rough.", "The slopes leave out spin–orbit coupling, which can change them.", "The remaining notes are on the crystal's structure and ground state.", "Without a U, the gap in r²SCAN+rVV10 of a compound with moments on an open d shell can be several times too narrow.", "r²SCAN+rVV10 can choose the wrong magnetic order, or give one to a crystal that really has none."], "caution": "Some of these results are doubtful; see the notes after them.", "structure": {"cell": {"a": 6.114, "b": 3.531, "c": 6.177, "beta": 108.67}, "sites": [["Mn", "1a", 0, 0, 0], ["Sn", "1e", 0.5, 0.5, 0], ["S", "2m", 0.2351, 0, 0.759], ["S", "2n", 0.2188, 0.5, 0.2292]], "relaxed_in": "r²SCAN+rVV10", "starting_structure": "a calculated one from the Alexandria database"}, "values": {"gap_slope_with_pressure_meV_per_GPa": null, "gap_slope_with_log_volume_eV": null, "least_direct_gap_slope_with_log_volume_eV": 3.67, "log_moment_slope_with_log_volume": 0.24, "hydrostatic_bulk_modulus_GPa": 27.2}, "ground_state": {"method": "r²SCAN+rVV10", "program": "dft", "energy_above_hull_meV_per_atom": 50, "band_gap_eV": 0.68, "band_gap_with_spin_orbit_eV": 0.67, "magnetic_order": "antiferromagnetic"}, "notes_on_the_results": {"notes": ["With 2% less and more volume (steps of 0.02 in ln V), and the shape and atoms relaxed, in the same magnetic order, the pressure changes by +0.61 and −0.48 GPa, which is a bulk modulus of 27.2 GPa. Each 1% of volume changes a by 0.10%, b by 0.11% and c by 0.73%, and the angles too.", "The r²SCAN+rVV10 gap changes by −94 meV when squeezed and by +82 meV when stretched. Those make no single slope, as the top of the valence bands moves to another k-point when stretched. The squeezed side alone gives a dE/d ln V of 4.70 eV and the stretched side 4.11, and neither counts as a result.", "The least direct gap changes by −76 meV when squeezed and by +71 meV when stretched, so its dE/d ln V is 3.67 eV and its dE/dP is −134.7 meV per GPa.", "The integral of the spin density's size, which is 0.66 μB per atom, changes by −0.50% when squeezed and by +0.46% when stretched, so d ln m/d ln V is 0.24."]}, "run_times": {"this_property": ["r²SCAN+rVV10 relaxation in a fixed cell, 7 runs (12 atoms, 144 k-points, spin-polarised): from 6 s (1 step) to 41 s (4 steps) on 16 vCPUs, summing to 1.8 min.", "r²SCAN+rVV10 single point with band energies, 3 runs (12 atoms, 144 k-points, spin-polarised): from 8 s (bands at 43 k-points) to 10 s (bands at 44 k-points) on 16 vCPUs (AMD EPYC), summing to 26 s.", "Together these used 36 vCPU-minutes."]}}